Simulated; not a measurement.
{"formula": "Nb3CrMn2", "space_group": "P4/mmm", "property": "orbital make-up of the electronic states", "method": {"name": "r²SCAN, with Löwdin's projections of the states", "program": "our DFT code", "known_error": "In our tests on 61 crystals, our DFT code and VASP agreed within 0.05 eV on a centre and 1 point on a share nine times in ten, but another choice of orbitals often changes a share by 10 to 60% of itself, and typically moves a centre by 0.1 eV, or by 0.3 for an early metal's d and 0.7 for a metal's p."}, "notes": ["Our DFT code projects the states on free atoms' orbitals, made orthogonal by Löwdin's method, and our own script averages over energy, so counts and shares are approximate.", "A shell's centre is the mean energy of the middle 80% of its filled states, over all its element's atoms, and its marks are the means around their 10% and 90% points. Its count includes its share of the bonds, so a formally empty shell has one too.", "Energies are from the Fermi level, and states are counted down to −12 eV, or −17 for Nb 4d and Cr 3d. A shell may have gaps between its marks, so its centre is a mean and needn't be a level. Weight in a distant band can pull a mark far out, and the centre too.", "Densities of states are of both spins, and are converged to about 5%, except beside narrow peaks and in dips. Those at the Fermi level are averaged over about 0.1 eV, so beside a steep edge they take in its tail.", "The rest of the states lies in shells that aren't named, such as most elements' outer s, or in no orbital, as between the atoms. Most metals' empty p shells aren't projected on, so their neighbours' counts and shares take in part of that weight.", "The remaining notes are on the crystal's structure and ground state.", "r²SCAN puts the magnetic metals Cr, Fe and Co too low in energy beside many of their compounds, so one that has been made can seem unstable, most of all where that element is among its competing phases.", "r²SCAN can give a metal moments that are too large, or that the real one lacks, and can choose the wrong order."], "values": {"filled_shells": {"Nb 4d": {"electrons_per_atom": 4.2, "centre_eV": -2.55, "lower_mark_eV": -4.1, "upper_mark_eV": -1.0}, "Cr 3d": {"electrons_per_atom": 5.1, "centre_eV": -1.7, "lower_mark_eV": -3.4, "upper_mark_eV": -0.5}, "Mn 3d": {"electrons_per_atom": 5.9, "centre_eV": -1.83, "lower_mark_eV": -3.4, "upper_mark_eV": -0.7}}, "states_at_the_fermi_level_per_eV_per_atom": 0.4, "mean_states_per_eV_per_atom_in_ranges_from_the_fermi_level": {"−1.5 to 0 eV": 1.28, "−0.3 to 0 eV": 0.45, "0 to 0.3 eV": 0.46, "0 to 1.5 eV": 1.03}, "shares_at_the_fermi_level_percent": {"Mn 3d": 31, "Nb 4d": 26, "Cr 3d": 23, "the rest": 20}, "states_at_the_fermi_level_per_eV_per_atom_of_its_element": {"Nb 4d": 0.21, "Cr 3d": 0.55, "Mn 3d": 0.37}}, "structure": {"cell": {"a": 3.066, "c": 9.221}, "sites": [["Nb", "1a", 0, 0, 0], ["Nb", "2g", 0, 0, 0.3307], ["Cr", "1d", 0.5, 0.5, 0.5], ["Mn", "2h", 0.5, 0.5, 0.1644]], "relaxed_in": "r²SCAN", "starting_structure": "a calculated one from the Alexandria database"}, "ground_state": {"method": "r²SCAN", "program": "our DFT code", "energy_above_hull_meV_per_atom": 93, "magnetic_order": "ferromagnetic"}, "notes_on_the_results": {"notes": ["Within 1.5 eV of the Fermi level the density of states, per eV and atom and averaged over about 0.1 eV, is highest (2.25) at −1.20 eV. It stays above half of that from −2.83 to −0.53 eV, which reaches beyond those 1.5 eV. Within 1.5 eV of the Fermi level it is lowest (0.37) at +0.55 eV."]}, "run_times": {"this_property": ["Our DFT code, r²SCAN single point with density of states (6 atoms, 576 k-points, 3,087-point k-mesh for the density of states, spin-polarised): 26 s on 16 vCPUs (AMD EPYC)."]}}